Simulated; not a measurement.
{"formula": "AgAuTe4", "space_group": "P2/c", "property": "the optical frequencies, with the atoms that move in each", "method": {"name": "lattice dynamics at Γ, starting from the crystal as relaxed in optB86b-vdW", "program": "VASP 6.6.1", "run_in": "optB86b-vdW", "as_run": ["VASP calculated the vibrations at Γ from displacements in optB86b-vdW, for the relaxed crystal."], "in_general": "The harmonic frequencies at the zone centre of the primitive cell are calculated in the ground state's own method and magnetic order, for a metal or an insulator. They leave out the longitudinal shift, anharmonicity and the rest of the zone, so they can't show that a crystal is stable. Against 15 or more crystals' measurements, r²SCAN's and HSE06's highest frequency was typically 2 or 3% off, more if soft. Our DFT code gives the force constants, or VASP the forces on displaced atoms, from which our own scripts take them. The scripts impose the crystal's symmetry and the acoustic sum rule, and find the modes."}, "notes": ["VASP calculated the vibrations at Γ from displacements in optB86b-vdW, for the relaxed crystal."], "structure": {"cell": {"a": 8.934, "b": 4.44, "c": 10.22, "beta": 124.32}, "sites": [["Ag", "2e", 0, 0.012, 0.25], ["Au", "2b", 0.5, 0.5, 0], ["Te", "4g", 0.1979, 0.4772, 0.2019], ["Te", "4g", 0.3105, 0.0808, 0.0486]], "relaxed_in": "optB86b-vdW", "starting_structure": "a measured one from the Crystallography Open Database"}, "values": {"lowest_optical_vibration_at_Γ_in_cm⁻¹": 46, "highest_vibration_at_Γ_without_the_longitudinal_shift_in_cm⁻¹": 163}, "notes_on_the_results": {"notes": ["Optical vibrations at Γ in cm⁻¹, each with the element that has the largest share of its kinetic energy: 46 (49% Te), 47 (86% Te), 48 (54% Te), 48 (56% Ag), 55 (56% Ag), 56 (58% Au), 57 (68% Te), 58 (54% Te), 61 (88% Te), 61 (38% Te), 63 (38% Au), 71 (47% Te), 72 (65% Te), 90 (71% Te), 91 (96% Te), 94 (57% Te), 94 (79% Te), 100 (70% Te), 103 (95% Te), 107 (93% Te), 119 (99% Te), 121 (100% Te), 123 (99% Te), 127 (99% Te), 130 (87% Te), 134 (100% Te), 144 (100% Te), 149 (47% Te), 150 (53% Te), 157 (61% Ag), 160 (48% Te), 163 (53% Au), 163 (53% Au).", "Each element's frequency in cm⁻¹, if one of its atoms moved in every primitive cell, all in step, with the other atoms held, as a root mean square over sites and directions: Ag 93, Au 102 and Te 104. The root mean square of all the frequencies at Γ, with the three acoustic ones as zero, is 102 cm⁻¹."]}, "run_times": {"this_calculation": ["VASP, optB86b-vdW forces in one displaced cell for Γ phonons, 18 runs (12 atoms, 270 k-points): 6.1 to 10 min each on 16 vCPUs, summing to 2.4 h."]}}